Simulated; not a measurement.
{"step": "AlH(Me-amd)* → AlH* + Me-amd*", "abbreviations": {"Me-amd": "N,N'-dimethylacetamidinate, C4H9N2"}, "face": "IrAl(110)", "about": "Part of a network of reactions for the thermal atomic layer deposition of IrAl on itself. The slab was cut from the crystal at rev-vdW-DF2's lattice (a = 3.006 Å), and is 6.5 Å thick, with its lowest 50% of atoms held and Al and Ir outermost. In rev-vdW-DF2 it had the lowest surface energy, by only 1 to 3%, of 8 endings of 5 low-index faces that aren't polar, each in its smallest cell, at chemical potentials midway between those of the film's equilibria with its two neighbouring solids. In rev-vdW-DF2's tests of this slab with Cl, CO and an adatom, a finer k-mesh than the energies' moved an energy of adsorption by up to 0.04 eV (2.2%), a wider cell (where the site was the same) by 0.02 eV (1.0%), and more held layers by 0.08 eV (4.1%), where the percentages are of those energies' mean size.", "method": "Plane-wave PAW DFT in our DFT code. rev-vdW-DF2 made the structures and vibrations, from starts that learned potentials proposed, and r²SCAN+rVV10, optB88-vdW and RPBE are single points on those structures. optB88-vdW is close kin to rev-vdW-DF2, so their agreement shows little, and RPBE has no dispersion, so it binds large fragments too weakly. A star marks what is adsorbed. Each fragment is alone in its cell on a clean face, where a film that grows is crowded and rough. Energies are electronic, with no zero-point energy unless they say so. The slab is Al32Ir32, with its lowest 32 atoms held, in a cell of 1.02 nm² by 25 Å, with a dipole correction. Its k-mesh is 2×2 shifted for structures and 3×3 for energies, which are extrapolated from a Gaussian smearing of 0.2 eV. Each energy had a search for lower electronic states. rev-vdW-DF2's also tested for a magnet, and the other methods have spin only where it found one. Wavenumbers are with the slab held still, so by the reduced mass the stretch of a bond to one of its atoms is too low, by up to about half where that atom is much the lighter. Reactants and products are each at their lowest found, and apart, from runs that aren't among those timed here. Atoms count as bonded within 1.22 times the sum of their covalent radii plus 0.1 Å, and hollows of different stacking aren't told apart.", "search": "The learned potential PET-MAD began 32 scans, and refined the lowest, which it also tried at 24 other places. Another learned potential climbed from 32 copies of the lowest tops. A second search began from a low pose of AlH(Me-amd)* that DFT had relaxed. DFT tried 1 of the lowest paths, and a lower one may exist. Moves between sites and conformers are taken to be faster than the step. One calculator jumped between all these structures, which is the likely cause of any warning on its trajectory's energy.", "known_errors": ["Against 15 barriers of small molecules on Ru, Rh, Ir and NiAl, derived from measurements (three are those of functionals that match molecular beams, one of them RPBE), the mean absolute error was 0.41 eV (46% of the mean size) in rev-vdW-DF2, 0.50 (55%) in r²SCAN+rVV10, 0.35 (39%) in optB88-vdW and 0.16 (18%) in RPBE. On average rev-vdW-DF2 put the 7 from the gas 0.56 eV (77%) too low, the 5 splittings on the surface 0.29 eV (31%) too low and the 3 recombinations 0.28 eV (22%) too high. In rev-vdW-DF2, 29 differences between them of over 0.2 eV (0.87 on average) were 58% off, and 86% had the right sign. So rev-vdW-DF2 missed our pass mark (0.2 eV and 25%, with differences under 50% off and 85% right in sign). RPBE met it. Trends between faces are barely tested. No measured case had a halogen, a precursor or a large ligand, or was on Mo or a silicide.", "In all 26 whole reactions that were checked against tabulated enthalpies (of metal halides, carbonyls and RuO₄), all four methods put the way from the gaseous precursor to the film too far uphill, by a mean 1.6 to 1.9 eV a molecule (47% to 57% of the mean size). Their spread doesn't show this error, and how it's shared among the steps is unknown.", "A random 162 steps were searched again on PET-MAD alone, about three times as hard and from another seed. In rev-vdW-DF2 its top was over 0.1 eV lower (about 14% of a typical barrier) in 24, and that much higher in 11. Only 10 of the lower ones were converged saddles that lead to the products, and those were at most 0.5 eV lower.", "As a test of the program alone, VASP made r²SCAN+rVV10 single points on the same structures for 1099 steps of smaller fragments without spin. Its barriers differed from our DFT code's by a mean 0.004 eV (0.6% of their mean size), and by at most 0.03."], "outcome": "The top is a saddle that was converged on DFT's forces, with a negative curvature along its mode. DFT relaxations from its two sides gave the structures before and after it. Those could stop at 0.05 eV/Å, so either may be a shelf and no true minimum.", "top_above_the_reactants_eV": {"rev-vdW-DF2": 1.19, "r²SCAN+rVV10": 1.31, "optB88-vdW": 1.19, "RPBE": 1.92, "range": "0.73 eV, 52% of their mean size (0.12 eV without RPBE)"}, "reaction_energy_eV": {"rev-vdW-DF2": 0.98, "r²SCAN+rVV10": 1.06, "optB88-vdW": 1.04, "RPBE": 1.59, "range": "0.61 eV, 52% of their mean size (0.08 eV without RPBE)", "signs": "agree"}, "rates": {"about": "By transition-state theory, at kT/h over the highest in free energy of the top and the two sides, with no tunnelling, diffusion or count of equivalent paths. Where two fragments meet, a constant is per site, and is to be multiplied by both coverages. The adsorbate's atoms vibrate harmonically on a rigid slab, with imaginary modes and those under 50 cm⁻¹ raised to that, which understates the entropy of what is loosely bound.", "°C": [200, 300, 400], "forward": {"rev-vdW-DF2_zero_point_change_to_the_top_eV": 0.02, "rev-vdW-DF2_prefactor_over_the_top_at_300_°C_per_s": "6.2e+09", "log10_rate_constant_per_s": {"rev-vdW-DF2": [-3.0, -0.8, 0.7], "r²SCAN+rVV10": [-4.3, -1.9, -0.2], "optB88-vdW": [-3.0, -0.8, 0.7], "RPBE": [-10.8, -7.3, -4.8], "range": [7.8, 6.5, 5.5], "range_without_RPBE": [1.3, 1.1, 0.9]}}, "backward": {"rev-vdW-DF2_zero_point_change_to_the_top_eV": -0.01, "rev-vdW-DF2_prefactor_over_the_top_at_300_°C_per_s": "9.7e+11", "log10_rate_constant_per_s": {"rev-vdW-DF2": [9.8, 10.2, 10.5], "r²SCAN+rVV10": [9.4, 9.8, 10.2], "optB88-vdW": [10.5, 10.7, 10.9], "RPBE": [8.6, 9.2, 9.6], "range": [1.9, 1.5, 1.3], "range_without_RPBE": [1.1, 0.9, 0.7]}}}, "in_rev-vdW-DF2": {"apart": {"AlH(Me-amd)*": "Al to 2 Al and 2 Ir; H to 1 Ir", "AlH*": "Al to 2 Al and 2 Ir", "Me-amd*": "N to 1 Ir (×2)"}, "along_the_path": {"before": {"eV_against_the_top_on_the_structures_mesh": -0.27, "parting_Al1–N6_Å": 2.05, "bonded": "Al to 2 Al and 2 Ir; N to 1 Al; N to 1 Ir"}, "top": {"eV_against_the_top_on_the_structures_mesh": 0.0, "parting_Al1–N6_Å": 3.0, "bonded": "Al to 2 Al and 2 Ir; N to 1 Al; N to 1 Ir"}, "after": {"eV_against_the_top_on_the_structures_mesh": -0.09, "parting_Al1–N6_Å": 3.4, "bonded": "Al to 2 Al and 2 Ir; N to 1 Al and 1 Ir; N to 1 Ir"}}, "at_the_top": {"bonds_to_the_slab_Å": {"Al1–Ir(s)": [2.44, 2.48], "Al1–Al(s)": [2.81, 2.85], "N6–Al(s)": [2.05], "N12–Ir(s)": [2.12]}, "own_bonds_Å": {"C2–N6": 1.47, "N6–C7": 1.36, "C7–C8": 1.51, "C7–N12": 1.32, "N12–C13": 1.47, "Al1–H17": 1.6}, "bader_charge_e": 0.6, "bader_charges_e": {"Al1": 1.89, "C2": 0.3, "N6": -1.28, "C7": 0.99, "C8": 0.02, "N12": -1.09, "C13": 0.31}, "work_function_eV": {"clean": 5.22, "with_it": 3.96}, "d_band_centre_of_the_bonded_atoms_when_clean_eV": -1.69, "largest_move_of_a_slab_atom_Å": 0.17, "wavenumbers_cm-1": "16i 80 109 119 136 150 187 202 222 234 257 286 319 344 394 440 463 492 525 556 612 804 953 1003 1020 1079 1091 1098 1123 1134 1323 1355 1372 1398 1412 1419 1426 1439 1461 1466 1511 1818 2875 2913 2923 2951 2974 2987 2991 3020 3075", "structure_Å": "Al1 0.00 0.00 1.79; C2 3.11 -0.07 2.78; H3 2.85 0.84 2.22; H4 4.20 -0.05 2.97; H5 2.56 -0.02 3.73; N6 2.72 -1.25 1.98; C7 2.76 -2.45 2.63; C8 3.11 -2.48 4.10; H9 3.96 -1.81 4.29; H10 3.39 -3.48 4.43; H11 2.27 -2.12 4.72; N12 2.52 -3.57 1.97; C13 2.28 -4.79 2.73; H14 3.22 -5.36 2.89; H15 1.80 -4.60 3.70; H16 1.60 -5.44 2.15; H17 0.00 0.02 3.39; Al(s) -1.74 1.25 -0.10; Al(s) 1.89 -1.22 0.11; Ir(s) 0.91 1.21 -0.17; Ir(s) -0.79 -1.24 -0.16; Ir(s) 2.68 -3.72 -0.14"}}, "doubts": ["Some of these results are doubtful; see the notes after them."], "notes_on_the_results": {"doubts": ["AlH(Me-amd)* is 0.87 eV higher in rev-vdW-DF2 in the lowest pose found with no bond past the usual limit."]}, "run_times": ["a search for a fragment's poses with the learned potential PET-MAD (81 atoms): 1,387 s on 16 vCPUs (Intel Xeon).", "a search for a step's saddles with the learned potential PET-MAD, 2 runs (81 atoms): 865 to 1,416 s each on 16 vCPUs (AMD EPYC, Intel Xeon).", "rev-vdW-DF2 search for a saddle and its ends in our DFT code, with the learned potential PET-MAD choosing the steps, 2 runs (81 atoms): 286 to 341 s each on 16 vCPUs (AMD EPYC).", "rev-vdW-DF2 relaxation of a slab in our DFT code (64 atoms): 18 s on 16 vCPUs (AMD EPYC).", "rev-vdW-DF2 single point on a slab in our DFT code, with a search for lower electronic states, 3 runs (64 to 81 atoms): 13 to 300 s each on 16 vCPUs (AMD EPYC).", "r²SCAN+rVV10 single point on a slab in our DFT code, with a search for lower electronic states, 2 runs (64 to 81 atoms): 79 to 90 s each on 16 vCPUs (AMD EPYC).", "optB88-vdW single point on a slab in our DFT code, with a search for lower electronic states, 2 runs (64 to 81 atoms): 30 to 31 s each on 16 vCPUs (AMD EPYC).", "RPBE single point on a slab in our DFT code, with a search for lower electronic states, 2 runs (64 to 81 atoms): 19 to 61 s each on 16 vCPUs (AMD EPYC, Intel Xeon).", "searches for saddles and their ends with a learned potential, and not DFT (81 atoms): 18 s on one shared H100.", "rev-vdW-DF2 force constants of an adsorbate by finite differences in our DFT code, 3 runs (81 atoms): 345 to 419 s each on 16 vCPUs (AMD EPYC)."]}